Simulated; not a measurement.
{"material": "amorphous Ge₂₇As₁₉Se₅₄", "family": "selector and phase-change alloys", "design": {"base": "Se", "second": "Ge", "second_percent": 27, "third": "As", "third_percent": 19, "fourth": null, "fourth_percent": 0}, "nominal_atomic_percent": {"As": 19.0, "Ge": 27.0, "Se": 54.0}, "method": "One cell of this glass, which learned potentials quenched from the melt and DFT then relaxed. One cell's values scatter about the glass's. The melts were cooled under a load, which was chosen to bring six trial glasses near their measured densities. So fast a quench leaves more disorder than a real glass has, and the composition may really crystallise or unmix. VASP then calculated the cells in r²SCAN+rVV10 at one k-point, without spin. A cell counts as relaxed if no force is over 0.15 eV/Å. A learned potential proposes how the ions follow a strain or a field, and directions in which it slides are pinned. That can leave one cell's modulus a fifth too high. The moduli are Voigt's averages, an upper bound. Neighbours are counted within 0.4 Å of the sum of their covalent radii but not across four-membered rings, and their means are over the atoms. The mean bond length averages each kind of bond's median. The formation energy is from the elements' crystals and molecules, whose runs had their own cutoff and k-meshes, with no correction. The electrons' responses are plain r²SCAN's. The spectrum is of independent electrons on a finer mesh, with the empty bands raised by HSE06's shift. Tauc's line is fitted where α is 100,000 to 400,000 per cm. The index is at 1550 nm, from that spectrum alone. The index leaves out the defects' absorption, below the Tauc gap or under 0.25 eV in r²SCAN. A nearly gapless cell's index can be a fifth from the others'.", "check_against_measurements": {"summary": "Against measurements on chalcogenide films and glasses, this method's mean error, and its root-mean-square error in a change, were: density 3% low and 4% (32 cases, and 1 with no value); Young's modulus 14% low and 20% (32 cases); index 7% high and 11% (18 cases); dielectric constant κ 4% high and 24% (8 cases, and 2 with no value); Tauc gap 22% low and 29% (27 cases). Over amorphous materials of all sorts, they were 1% high and 2% for 50 bond lengths, and 1% high and 13% for 53 coordination numbers. Between like materials the Tauc gap did no better than predicting no change. There were too few cases to judge dielectric constant κ. No formation energy or thermal conductivity was compared.", "properties": {"density": {"bar": "met", "least_change_taken_as_resolved": "10%"}, "Young's modulus": {"bar": "missed, with an error in a change of 20%, against a bar of 13% and 44% for predicting no change", "least_change_taken_as_resolved": "22%"}, "refractive index": {"bar": "missed, with an error in a change of 11%, against a bar of 3.5% and 22% for predicting no change", "least_change_taken_as_resolved": "13%"}, "mean bond length": {"bar": "missed, with an error in a change of 2.7% among films, against a bar of 2% and 22% for predicting no change", "least_change_taken_as_resolved": "4%"}, "mean coordination number": {"bar": "missed, with an error in a change of 13% (15% among films), against a bar of 10% and 69% for predicting no change", "least_change_taken_as_resolved": "17%"}}, "failed": {"Tauc gap, between like materials": "an error in a change of 29%, against a bar of 9% and 24% for predicting no change"}}, "atoms_in_the_cell": {"As": 18, "Ge": 26, "Se": 52}, "density_g_per_cm3": 4.412, "youngs_modulus_gpa": 20.971, "mean_coordination": 2.708, "mean_bond_length_angstrom": 2.424, "formation_energy_ev_per_atom": -0.117, "static_dielectric_constant": 12.49, "refractive_index": 2.889, "tauc_gap_ev": 1.29, "bulk_modulus_gpa": 14.35, "shear_modulus_gpa": 8.346, "electronic_dielectric_constant": 7.803, "hse06_gap_between_levels_at_gamma_ev": 1.548, "failures": [], "structure_from_the_learned_potential": {"cubic_cell_side_angstrom": 13.864, "positions_angstrom": {"As": [[9.259, 4.518, 3.758], [9.443, 6.644, 10.702], [12.326, 3.681, 1.824], [9.77, 1.776, 12.748], [6.602, 2.069, 4.144], [3.652, 5.14, 9.509], [5.841, 12.493, 2.144], [9.577, 12.4, 10.544], [4.812, 10.211, 1.912], [1.464, 5.198, 6.054], [11.225, 13.8, 11.811], [10.022, 2.999, 10.612], [6.883, 11.744, 4.296], [10.758, 8.448, 9.414], [11.434, 6.688, 12.207], [10.502, 13.111, 8.382], [8.508, 10.314, 3.117], [5.198, 9.198, 10.382]], "Ge": [[3.089, 7.993, 7.985], [5.16, 2.969, 1.732], [8.408, 0.456, 8.083], [9.157, 9.365, 5.331], [8.633, 13.466, 4.435], [4.966, 0.391, 7.175], [2.707, 5.663, 3.898], [2.822, 5.746, 13.849], [5.82, 10.393, 13.557], [9.574, 6.278, 5.544], [1.197, 11.677, 2.992], [8.329, 8.547, 11.696], [0.414, 2.007, 8.012], [12.131, 4.221, 6.954], [6.296, 4.524, 12.438], [12.904, 0.298, 1.499], [13.317, 10.69, 13.834], [13.648, 2.597, 4.452], [3.465, 2.204, 12.736], [10.957, 10.403, 10.981], [10.18, 11.264, 6.735], [5.957, 5.628, 4.693], [1.542, 8.429, 1.595], [2.779, 1.612, 9.119], [1.068, 10.468, 5.758], [11.838, 2.953, 13.426]], "Se": [[9.894, 9.776, 13.021], [13.698, 1.375, 13.418], [5.864, 5.637, 10.388], [6.638, 12.76, 7.966], [4.172, 3.814, 3.909], [11.751, 12.117, 1.131], [7.939, 2.052, 9.728], [13.443, 10.226, 3.918], [10.724, 5.444, 2.103], [5.019, 2.421, 8.352], [13.716, 4.335, 8.662], [10.796, 12.522, 4.712], [7.493, 9.706, 9.768], [6.511, 8.149, 13.107], [7.706, 7.627, 6.193], [4.345, 6.065, 7.335], [8.028, 0.992, 2.554], [1.316, 5.625, 1.888], [1.706, 11.301, 0.676], [4.943, 0.437, 4.751], [4.271, 10.004, 8.243], [3.053, 1.892, 1.154], [2.95, 11.312, 4.562], [12.003, 1.972, 6.227], [5.083, 5.309, 0.657], [5.839, 2.214, 12.502], [8.488, 4.908, 12.946], [6.663, 8.862, 2.685], [7.435, 5.56, 2.682], [7.441, 12.038, 0.387], [4.612, 11.17, 11.654], [2.774, 0.491, 11.319], [11.211, 1.63, 2.511], [8.521, 1.54, 5.9], [11.08, 8.003, 4.931], [10.101, 5.179, 7.611], [2.345, 7.107, 10.05], [1.168, 8.238, 6.611], [2.689, 7.978, 13.264], [12.538, 4.564, 11.831], [0.725, 0.142, 3.186], [0.1, 11.976, 7.308], [2.916, 13.36, 7.847], [13.119, 5.254, 4.983], [1.833, 2.752, 6.01], [13.026, 8.517, 0.765], [11.822, 1.453, 10.025], [2.245, 4.202, 12.123], [13.278, 10.988, 11.484], [12.266, 10.319, 7.599], [12.734, 7.494, 10.352], [4.271, 7.393, 3.991]]}}, "structure_relaxed_by_dft": {"cubic_cell_side_angstrom": 14.034, "positions_angstrom": {"As": [[9.317, 4.578, 3.866], [9.557, 6.79, 10.868], [12.353, 3.58, 1.858], [9.874, 1.716, 12.847], [6.707, 2.112, 4.845], [3.731, 5.269, 9.564], [5.872, 12.636, 2.293], [9.748, 12.511, 10.712], [4.876, 10.351, 1.987], [1.648, 5.137, 6.018], [11.43, 14.017, 11.854], [10.096, 3.098, 10.792], [6.989, 11.824, 4.409], [10.983, 8.515, 9.615], [11.458, 6.686, 12.506], [10.588, 13.276, 8.512], [8.587, 10.45, 3.133], [5.299, 9.316, 10.597]], "Ge": [[3.142, 8.136, 8.07], [5.359, 2.958, 1.426], [8.45, 0.422, 8.433], [9.284, 9.483, 5.349], [8.698, 13.581, 4.552], [4.981, 0.322, 7.534], [2.872, 5.52, 3.827], [2.913, 5.873, 13.985], [5.928, 10.573, 13.797], [9.734, 6.396, 5.564], [1.17, 11.829, 3.013], [8.475, 8.7, 11.87], [0.448, 2.015, 7.99], [12.39, 4.333, 6.9], [6.315, 4.611, 12.451], [13.017, 0.247, 1.473], [13.502, 10.759, 14.005], [13.907, 2.739, 4.337], [3.345, 2.378, 12.805], [11.161, 10.532, 11.126], [10.254, 11.392, 6.807], [6.067, 5.564, 4.728], [1.586, 8.565, 1.625], [2.665, 1.628, 9.227], [1.074, 10.602, 5.798], [11.92, 2.924, 13.579]], "Se": [[10.022, 9.981, 13.166], [13.843, 1.426, 13.625], [5.928, 5.821, 10.46], [6.662, 12.904, 8.392], [4.412, 3.699, 3.743], [11.921, 12.203, 1.095], [8.0, 2.273, 9.785], [13.604, 10.355, 3.956], [10.762, 5.353, 2.127], [4.919, 2.446, 8.532], [13.918, 4.334, 8.666], [10.875, 12.647, 4.741], [7.592, 9.758, 9.903], [6.668, 8.33, 13.327], [7.895, 7.74, 6.303], [4.416, 6.218, 7.402], [7.971, 1.251, 2.944], [1.43, 5.617, 1.864], [1.735, 11.34, 0.712], [5.073, 0.378, 5.137], [4.39, 10.102, 8.42], [3.087, 2.052, 1.064], [2.933, 11.533, 4.596], [12.112, 2.178, 5.973], [5.2, 5.412, 0.51], [5.696, 2.327, 12.389], [8.536, 4.794, 12.993], [6.694, 8.98, 2.83], [7.558, 5.704, 2.755], [7.503, 12.245, 0.527], [4.796, 11.344, 11.842], [2.606, 0.62, 11.447], [11.223, 1.494, 2.446], [8.687, 1.389, 6.183], [11.164, 8.108, 4.754], [10.45, 5.403, 7.639], [2.348, 7.183, 10.084], [1.283, 8.355, 6.593], [2.762, 8.121, 13.464], [12.561, 4.574, 11.977], [0.707, 0.121, 3.139], [0.058, 12.08, 7.35], [2.888, 13.481, 8.081], [13.463, 5.346, 4.927], [1.923, 2.705, 5.968], [13.22, 8.585, 0.752], [11.86, 1.497, 10.006], [2.221, 4.436, 12.213], [13.478, 11.11, 11.66], [12.381, 10.452, 7.653], [12.868, 7.555, 10.736], [4.351, 7.315, 4.033]]}}, "run_times": ["melt and quench on a learned NEP in LAMMPS, and an anneal on PET-MAD-S 1.6, 6 runs (96 to 104 atoms): 744 to 1,178 s each on 4 vCPUs (AMD EPYC, Intel Xeon).", "r²SCAN+rVV10 relaxation in VASP, 6 runs (96 to 104 atoms): 502 to 2,324 s each on 16 vCPUs (AMD EPYC, Intel Xeon).", "r²SCAN response to a field in VASP, 4 runs (96 to 104 atoms): 1,009 to 3,881 s each on 16 vCPUs (AMD EPYC, Intel Xeon).", "r²SCAN+rVV10 force constants in VASP, 4 runs (96 to 104 atoms): 433 to 728 s each on 16 vCPUs (AMD EPYC, Intel Xeon).", "r²SCAN+rVV10 elastic constants in VASP, 6 runs (96 to 104 atoms): 774 to 1,220 s each on 16 vCPUs (AMD EPYC).", "HSE06 levels in VASP, 4 runs (96 to 104 atoms): 167 to 208 s each on 16 vCPUs (AMD EPYC, Intel Xeon).", "r²SCAN optical spectrum in VASP, 4 runs (96 to 104 atoms): 348 to 628 s each on 16 vCPUs (AMD EPYC, Intel Xeon)."]}